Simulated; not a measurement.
{"formula": "C12H10N2O5Pb", "space_group": "Cc", "property": "relaxed structure and formation energy", "method": {"name": "r²SCAN+rVV10", "program": "our DFT code", "known_error": "On molecular and organic crystals with hydrogen in our tests, none with a Hubbard U, it put 14 formation energies 0.1 eV per atom below their measured enthalpies, and made volumes 5% too small, on average. Its competing phases and elements may have used any of our builds. Put on one zero, their energies agreed within 0.13 meV per atom in nine of ten, but about one magnetic run in fifty ended in another state."}, "notes": ["The values with spin–orbit coupling rest on a further run, with no atom moved. All the others leave it out. In our tests on six compounds, our DFT code and VASP differed by 0.01 eV per atom on average in the coupling's effect on the formation energy.", "The hull is built from a list of measured and predicted phases of these elements, in the same method. Most of those were relaxed by a learned potential and then loosely by DFT, which in a few left the potential's cell as it was.", "Without spin–orbit coupling, which lowers free atoms of Tl, Pb, Bi and Po, the cohesive energy is too high.", "The formation energy leaves out zero-point energy, which matters with so much hydrogen.", "An organic compound can lie far above the hull and still keep, since its bonds change only over high barriers.", "The groups are judged by their atoms' distances, and leave out bonds to metals.", "A label such as N1 counts that element's sites, in the structure's order.", "The formation energy is relative to N₂ molecules, H₂ molecules, fcc Pb, graphite and O₂ molecules.", "Our list of phases has no other structure of this formula, so none was compared.", "The gap in r²SCAN+rVV10 is typically 20 to 30% too narrow, by our tests."], "values": {"formation_energy_eV_per_atom": -0.387, "energy_above_hull_meV_per_atom": 186, "cohesive_energy_eV_per_atom": 5.15, "band_gap_eV": 3.16, "gap_is_direct": false, "least_direct_gap_eV": 3.17, "density_g_per_cm3": 2.45, "volume_Å3_per_atom": 10.62, "magnetic_order": "none", "formation_energy_with_spin_orbit_eV_per_atom": -0.376, "band_gap_with_spin_orbit_eV": 3.12, "least_direct_gap_with_spin_orbit_eV": 3.13, "covalent_groups_of_non_metals_per_formula_unit": {"C6H4NO2": 2, "H2O": 1}, "dimensions_of_bonding": 3, "is_polar": true, "nearest_neighbours_Å": {"H–O": 0.99, "H–C": 1.08, "C–O": 1.26, "N–C": 1.33, "C–C": 1.39, "Pb–O": 2.48}, "neighbours": {"N1": "2 C at 1.33 and 1.34 Å (118° apart)", "N2": "2 C at 1.34 Å (119° apart) and 1 Pb at 2.56 Å", "H1, H2, H3, H5, H7, H8, H9 and H10": "1 C at 1.08 to 1.09 Å", "H4": "1 O at 0.99 Å, facing 1 N at 1.82 Å (O–H···N 157°)", "H6": "1 O at 0.99 Å, facing 1 O at 1.68 Å (O–H···O 174°)", "Pb": "7 O at 2.48 to 2.97 Å and 1 N at 2.56 Å", "C1, C2, C11 and C12": "1 H at 1.08 to 1.09 Å, 1 N at 1.33 to 1.34 Å and 1 C at 1.39 Å (N–C–C 123°)", "C3, C5, C9 and C10": "1 H at 1.08 Å and 2 C at 1.39 Å (C–C–C 118 to 119°)", "C4 and C7": "2 O at 1.26 Å (123 to 124° apart) and 1 C at 1.50 to 1.51 Å", "C6 and C8": "3 C at 1.39 to 1.51 Å", "O1": "1 C at 1.26 Å and 2 Pb at 2.64 and 2.78 Å", "O2, O4 and O5": "1 C at 1.26 Å and 1 Pb at 2.48 to 2.74 Å (C–O–Pb 89 to 100°)", "O3": "2 H at 0.99 Å (103° apart) and 2 Pb at 2.71 and 2.97 Å (Pb–O–Pb 102°)"}, "shortest_distances_of_other_pairs_Å": {"Pb–C": 2.97}, "lowest_mixture_of_other_formulas": [{"formula": "C", "share_of_atoms": 0.367}, {"formula": "NH3·H2O", "space_group": "Pbca", "share_of_atoms": 0.311, "formation_energy_eV_per_atom": -0.675}, {"formula": "Pb3(CO3)2(OH)2", "space_group": "C2", "share_of_atoms": 0.167, "formation_energy_eV_per_atom": -1.428, "structure_is_from": "our own calculations"}, {"formula": "(NH4)2CO3·H2O", "space_group": "Pnma", "share_of_atoms": 0.094, "formation_energy_eV_per_atom": -0.855, "structure_is_from": "OQMD"}, {"formula": "NH4CH2O2N", "space_group": "Ibam", "share_of_atoms": 0.061, "formation_energy_eV_per_atom": -0.731, "structure_is_from": "the Materials Project"}], "energy_above_that_mixture_meV_per_atom": 186}, "structure": {"cell": {"a": 10.521, "b": 18.333, "c": 7.085, "beta": 111.18}, "sites": [["N", "4a", 0, 0.0209, 0], ["N", "4a", -0.0217, 0.3271, 0.5323], ["H", "4a", 0.018, 0.1331, 1.003], ["H", "4a", 0.0233, 0.2685, 0.7965], ["H", "4a", 0.0787, 0.2905, 0.1437], ["H", "4a", 0.1435, 0.0199, 0.702], ["H", "4a", 0.1647, 0.1766, 0.7078], ["H", "4a", 0.2297, 0.0787, 0.6473], ["H", "4a", 0.2306, 0.4217, 0.7109], ["H", "4a", 0.2899, 0.3463, 0.2343], ["H", "4a", 0.4654, 0.4103, 0.9709], ["H", "4a", 0.4453, 0.1208, 0.7603], ["Pb", "4a", 0.3646, 0.0718, 0.165], ["C", "4a", -0.0065, 0.3329, 0.3536], ["C", "4a", 0.038, 0.2712, 0.653], ["C", "4a", 0.0682, 0.2832, 0.2888], ["C", "4a", 0.1036, 0.4532, 0.0427], ["C", "4a", 0.1168, 0.2198, 0.6021], ["C", "4a", 0.1328, 0.2258, 0.4158], ["C", "4a", 0.2182, 0.1729, 0.3497], ["C", "4a", 0.2416, 0.4613, 0.2056], ["C", "4a", 0.2919, 0.4695, 0.772], ["C", "4a", 0.324, 0.401, 0.287], ["C", "4a", 0.4219, 0.4635, 0.917], ["C", "4a", 0.4512, 0.4125, 0.4349], ["O", "4a", 0.0244, 0.4927, 0.5022], ["O", "4a", 0.0751, 0.3932, 0.9492], ["O", "4a", 0.2206, 0.0535, 0.7649], ["O", "4a", 0.2495, 0.1905, 0.2001], ["O", "4a", 0.2535, 0.1134, 0.4437]], "relaxed_in": "r²SCAN+rVV10", "before_relaxation": {"source": "a measured one from the Crystallography Open Database", "space_group": "Cc", "cell": {"a": 10.884, "b": 18.437, "c": 7.072, "beta": 111.22}, "sites": [["N", "4a", 0, 0.0163, 0], ["N", "4a", 0.004, 0.3216, 0.5612], ["H", "4a", 0.009, 0.1233, 0.9978], ["H", "4a", 0.07, 0.2635, 0.8116], ["H", "4a", 0.0781, 0.2838, 0.1698], ["H", "4a", 0.1713, 0.021, 0.6939], ["H", "4a", 0.1964, 0.1815, 0.7105], ["H", "4a", 0.2373, 0.073, 0.6639], ["H", "4a", 0.2428, 0.4263, 0.7215], ["H", "4a", 0.301, 0.3556, 0.2557], ["H", "4a", 0.4555, 0.4129, 0.9562], ["H", "4a", 0.4601, 0.1357, 0.7855], ["Pb", "4a", 0.3848, 0.0763, 0.1849], ["C", "4a", 0.0081, 0.3267, 0.3728], ["C", "4a", 0.0729, 0.2681, 0.6795], ["C", "4a", 0.0792, 0.2792, 0.3043], ["C", "4a", 0.1124, 0.4532, 0.0532], ["C", "4a", 0.1487, 0.2186, 0.6208], ["C", "4a", 0.1526, 0.2249, 0.4277], ["C", "4a", 0.2362, 0.1749, 0.3528], ["C", "4a", 0.2468, 0.4633, 0.2131], ["C", "4a", 0.2954, 0.4679, 0.775], ["C", "4a", 0.3296, 0.4037, 0.2965], ["C", "4a", 0.4225, 0.4605, 0.9169], ["C", "4a", 0.4538, 0.417, 0.4396], ["O", "4a", 0.0349, 0.493, 0.5075], ["O", "4a", 0.0852, 0.3924, 0.9653], ["O", "4a", 0.2401, 0.0435, 0.7567], ["O", "4a", 0.2544, 0.1921, 0.1937], ["O", "4a", 0.2825, 0.1175, 0.4507]]}}, "measured": ["Measured at 100 K: a = 10.884 Å, b = 18.437 Å, c = 7.072 Å and β = 111.22° (Aslani et al., Dalton Transactions, 2008; COD 7004309). The relaxed volume is 3.7% smaller. In the measured cell, the relaxed fractional coordinates put every atom but H within 0.25 Å of its measured place, and every H within 0.36 Å. A measured place of H is often rough, above all where it was found with X-rays, which hardly see H and put it too near the atom that it is bonded to."], "notes_on_the_results": {"notes": ["DFT reaches this structure both by itself and after a learned potential has taken the relaxation's first steps. No distortion of lower symmetry was looked for, except any that an order of spins or orbitals brings, so the crystal may be unstable against one.", "Through its 1 N and 7 O, Pb shares edges with 2 Pb. That count leaves out C.", "No moments survive from a start with parallel spins.", "The band gap is indirect, from a point near k = (0.51, 1, −0.37) to a point near k = (0.6, 0, −0.5). At their nearest, the two edges' k-points lie 0.17 Å⁻¹ apart. The least direct gap lies at a point near k = (0.48, 1, −0.41). Here k is in the reciprocal axes of the conventional cell."]}, "run_times": {"relaxation_and_ground_state": ["The learned potential PET-MAD, first guess at the structure, which DFT may not use (60 atoms): 30 s on 4 vCPUs (Intel Xeon).", "Our DFT code, r²SCAN+rVV10 single point, 3 runs (60 atoms): from 13 s (12 k-points) to 26 s (20 k-points, spin-polarised) on 16 vCPUs (AMD EPYC), summing to 65 s.", "Our DFT code, r²SCAN+rVV10 relaxation, 3 runs (60 atoms): from 36 s (12 k-points, 13 steps) to 78 s (16 k-points, 13 steps) on 16 vCPUs (AMD EPYC), summing to 2.5 min.", "Our DFT code, r²SCAN+rVV10 single point with band energies, 2 runs (60 atoms, 20 k-points): 28 s (bands at 29 k-points) and 51 s (bands at 62 k-points) on 16 vCPUs (AMD EPYC).", "Our DFT code, r²SCAN+rVV10+SOC single point with band energies (60 atoms, 12 k-points, bands at 14 k-points): 48 s on 16 vCPUs (AMD EPYC).", "Together these used 93 vCPU-minutes."]}}